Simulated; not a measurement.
{"material": "amorphous SiO₂/largely crystalline HfO₂ with an oxide layer of U", "family": "dipole layers between amorphous silica and largely crystalline hafnia", "design": {"dopant": "U", "codopant": null, "share": 50}, "added_cations_1e14_per_cm2": {"U": 7.26}, "method": "Learned potentials made this structure. NEP89 quenched the two films, and PET-MAD relaxed them, and then, with every mass set to 25 u, melted the middle of the stack at 5000 K, held it at 3200 K for 4.5 ps, cooled it to 1400 K in 9 ps and then to 100 K, and relaxed it. r²SCAN at 500 eV (PAW, Γ point, dipole correction) then relaxed it for up to 12 steps, towards 0.12 eV/Å. Atoms tagged 0 stayed where the potentials put them, and those tagged 2 moved as one body. The undoped stacks' and crystalline oxides' values were calculated beforehand in the DFT code, with the same PAW files. A threshold shift is the vacuum step of a blank, which is the same stack with a layer of HfO₂, less this stack's.", "check_against_measurements": "This method missed its check: for six elements, differences between mean shifts were 0.32 V off, where 0.25 was allowed and predicting no change gives 0.44. That supports a large change's direction, and not its size. The other quantities are unchecked. No measured shift was compared for U.", "limits": "There is no silicon channel, gate metal or fixed charge, and the layer was put at the interface by hand. The potentials have no explicit long-range electrostatics. PET-MAD's energies favour large dipoles more than r²SCAN's do, so it probably exaggerates differences between layers. The slab's free faces can set its gap. The melt's height is fixed by an assumed volume for each oxide, which the added thickness mostly repeats.", "note": "This is one small glass. Its step scatters from glass to glass by 0.6 to 1.2 V, depending on the layer, so only the mean of many is a prediction. A state's shares are as the DFT code divides it among the atoms, and another division would give other shares.", "zero_of_the_shifts": "The blank only adds HfO₂ to HfO₂, which should shift nothing, yet its vacuum step lies 0.26 ± 0.05 V from that of the stack with no layer, for an unknown cause. So the zero of these shifts is unsure by about that much, and those from the blank were mostly more negative than the measured ones.", "threshold_shift_of_all_cells_V": {"mean": -0.264, "standard_error": 0.067, "cells": 119, "mean_from_the_stack_with_no_layer": -0.005}, "r2SCAN": {"vacuum_step_hafnia_less_silica_eV": 0.277, "slab_gap_eV": 0.299, "highest_filled_state_shares": {"O": 0.95, "Si": 0.0, "Hf": 0.04, "U": 0.01}, "lowest_empty_state_shares": {"O": 0.08, "Si": 0.0, "Hf": 0.0, "U": 0.92}, "threshold_shift_V": -1.847, "largest_force_left_eV_per_angstrom": 0.514, "dopants": {"U": {"effective_coordination_number": 4.58, "oxygen_bond_angstrom": 2.021, "share_of_its_oxygens_on_Si": 0.32, "share_of_its_oxygens_on_Hf": 0.26}}, "Si_O_Si_bridges": 39, "oxygens_on_one_Si": 18, "O_O_bonds": 0}, "structure_from_the_learned_potentials": {"cell_angstrom": [10.5, 10.5, 31.0], "elements": "O Si Si O O Si Si O O Si O O O O O O Si Si O O O O O Si O O O O O Si O O Si Si Si O O O O O Si O Si O O Si O Si O O O O O O Si Si Si O Si O Si O O O O O Si Si Si O O O O O O O Hf O O Hf Hf O Hf O Hf O O Hf O O O Hf O O Hf O Hf O O Hf O O O O Hf O O O Hf Hf O O O Hf O Hf O Hf O O O Hf O Hf O Hf O O O Hf O O Hf O O Hf O Hf O O O Hf O O O O U U O U O O O O O O O O O O U U O U O O O O U O O O U O O O", "tags": "01110110100100100000110011110000010110001101001101000110001101001101100012212112121121211212222111121122221221122221211121122112121112212211212211111111111111111111111111111111", "positions_angstrom": [[3.617, 1.126, 7.594], [0.637, 8.06, 11.221], [8.704, 9.933, 11.726], [8.623, 0.778, 10.748], [2.63, 7.328, 5.768], [7.209, 5.846, 11.791], [7.82, 4.72, 16.121], [6.095, 4.151, 6.005], [5.023, 9.848, 13.473], [1.507, 3.139, 6.39], [9.418, 0.23, 6.221], [1.835, 8.326, 10.142], [2.141, 4.634, 6.151], [0.182, 6.115, 6.213], [6.694, 4.521, 12.597], [10.441, 2.784, 6.058], [6.279, 2.517, 6.195], [1.749, 6.162, 6.544], [7.219, 9.412, 7.073], [8.988, 1.961, 8.144], [6.856, 1.873, 13.442], [0.414, 1.249, 9.879], [2.459, 2.173, 5.494], [8.832, 9.543, 7.174], [9.109, 6.768, 20.932], [4.778, 8.354, 11.355], [0.328, 6.489, 11.073], [5.056, 0.402, 11.089], [9.32, 8.074, 6.778], [2.61, 7.685, 8.863], [4.846, 8.746, 6.534], [6.202, 2.205, 7.794], [6.778, 5.261, 6.995], [4.627, 9.119, 14.871], [9.443, 6.507, 7.149], [3.962, 4.814, 13.861], [7.524, 6.973, 12.881], [1.699, 2.822, 7.985], [9.465, 6.393, 8.781], [7.808, 2.2, 5.743], [9.546, 8.458, 16.89], [6.032, 6.201, 10.736], [3.26, 8.761, 6.311], [0.044, 4.061, 10.204], [5.09, 1.649, 5.478], [9.194, 1.832, 6.52], [9.192, 7.263, 17.905], [5.541, 9.654, 11.973], [9.324, 9.931, 8.673], [7.159, 9.485, 11.885], [3.969, 6.852, 9.177], [2.619, 8.9, 7.789], [6.53, 4.688, 8.495], [1.175, 8.487, 12.701], [4.589, 1.932, 11.136], [3.077, 2.262, 8.621], [6.088, 8.315, 7.44], [6.265, 6.781, 6.95], [9.86, 5.553, 10.172], [7.884, 0.653, 15.696], [3.602, 1.123, 5.963], [4.289, 2.551, 12.561], [8.343, 5.433, 6.65], [1.749, 6.509, 8.151], [9.723, 8.857, 11.041], [8.391, 8.534, 15.737], [5.746, 3.326, 8.872], [9.422, 0.9, 9.325], [5.193, 7.407, 10.122], [5.972, 8.356, 9.073], [3.092, 10.142, 5.461], [4.138, 3.494, 8.721], [3.675, 0.67, 20.559], [0.16, 7.953, 23.516], [0.209, 9.704, 25.471], [9.348, 2.546, 21.086], [1.575, 9.702, 23.996], [6.921, 4.52, 19.939], [1.331, 7.92, 19.893], [6.824, 2.695, 24.014], [8.166, 6.185, 19.262], [5.412, 0.95, 23.526], [0.46, 0.921, 17.742], [1.427, 9.748, 21.843], [9.415, 4.446, 25.106], [9.55, 4.621, 19.719], [8.267, 9.7, 25.536], [0.184, 4.382, 21.298], [6.624, 7.394, 19.618], [7.935, 4.445, 23.728], [9.348, 9.688, 21.305], [6.823, 6.196, 24.014], [3.01, 9.7, 25.53], [8.269, 6.2, 25.536], [1.574, 2.701, 23.993], [2.625, 0.954, 15.4], [10.461, 8.013, 21.438], [7.815, 3.313, 15.308], [4.148, 6.1, 21.295], [6.827, 9.697, 24.01], [6.245, 9.741, 21.764], [9.873, 9.783, 17.76], [5.453, 2.696, 25.486], [5.408, 4.445, 23.528], [1.573, 6.202, 23.996], [2.69, 7.952, 23.712], [3.478, 7.623, 17.591], [7.938, 7.947, 23.722], [9.414, 7.948, 25.106], [5.585, 4.523, 21.379], [4.017, 5.198, 18.917], [5.409, 7.941, 23.527], [8.268, 2.695, 25.539], [9.416, 0.949, 25.105], [5.454, 6.194, 25.487], [7.328, 7.123, 14.849], [0.158, 4.451, 23.514], [5.652, 1.153, 21.178], [8.77, 5.838, 15.472], [4.308, 3.039, 20.834], [0.211, 2.701, 25.472], [10.324, 0.846, 21.483], [6.562, 2.764, 22.014], [4.157, 4.449, 25.108], [5.453, 9.698, 25.477], [8.241, 2.989, 19.351], [1.756, 4.334, 20.039], [2.692, 0.95, 23.71], [3.92, 8.374, 20.2], [4.157, 7.948, 25.108], [9.519, 2.145, 18.046], [0.477, 8.394, 15.915], [5.622, 7.848, 21.22], [2.688, 4.454, 23.712], [0.21, 6.2, 25.472], [2.579, 2.482, 20.065], [0.163, 0.955, 23.514], [4.158, 0.948, 25.106], [1.573, 6.136, 14.8], [1.371, 2.604, 21.822], [7.94, 0.948, 23.719], [2.459, 9.701, 19.963], [3.011, 2.701, 25.523], [3.011, 6.203, 25.527], [1.586, 3.836, 12.566], [4.953, 10.126, 16.072], [1.047, 9.816, 14.278], [2.412, 3.996, 14.68], [6.986, 1.496, 19.8], [2.784, 6.31, 19.674], [9.611, 2.5, 13.023], [0.154, 0.612, 15.508], [3.119, 4.833, 16.299], [5.807, 2.754, 10.38], [6.376, 5.287, 15.477], [2.214, 2.281, 18.007], [2.988, 8.802, 14.857], [0.857, 3.288, 15.274], [2.346, 10.178, 17.971], [5.406, 7.737, 15.03], [2.385, 6.94, 16.298], [3.747, 1.136, 16.91], [4.871, 1.548, 18.238], [0.83, 2.484, 11.473], [6.608, 6.221, 22.008], [1.518, 6.133, 17.962], [1.372, 0.966, 12.655], [0.979, 0.883, 19.801], [5.762, 3.491, 14.013], [8.463, 5.371, 10.936], [1.167, 6.165, 21.854], [7.911, 4.545, 17.695], [8.732, 1.566, 14.448], [9.371, 10.23, 13.187], [4.684, 2.716, 15.391], [3.096, 1.901, 10.243]]}, "structure_after_r2SCAN": {"cell_angstrom": [10.5, 10.5, 31.0], "elements": "O Si Si O O Si Si O O Si O O O O O O Si Si O O O O O Si O O O O O Si O O Si Si Si O O O O O Si O Si O O Si O Si O O O O O O Si Si Si O Si O Si O O O O O Si Si Si O O O O O O O Hf O O Hf Hf O Hf O Hf O O Hf O O O Hf O O Hf O Hf O O Hf O O O O Hf O O O Hf Hf O O O Hf O Hf O Hf O O O Hf O Hf O Hf O O O Hf O O Hf O O Hf O Hf O O O Hf O O O O U U O U O O O O O O O O O O U U O U O O O O U O O O U O O O", "tags": "01110110100100100000110011110000010110001101001101000110001101001101100012212112121121211212222111121122221221122221211121122112121112212211212211111111111111111111111111111111", "positions_angstrom": [[3.617, 1.126, 7.594], [0.579, 8.108, 11.223], [8.63, 9.96, 11.702], [8.472, 0.759, 10.68], [2.63, 7.328, 5.768], [7.218, 5.81, 11.743], [7.726, 4.778, 16.033], [6.095, 4.151, 6.005], [4.928, 9.97, 13.419], [1.507, 3.139, 6.39], [9.418, 0.23, 6.221], [1.785, 8.308, 10.13], [2.141, 4.634, 6.151], [0.182, 6.115, 6.213], [6.59, 4.557, 12.567], [10.441, 2.784, 6.058], [6.279, 2.517, 6.195], [1.749, 6.162, 6.544], [7.219, 9.412, 7.073], [8.988, 1.961, 8.144], [6.8, 1.956, 13.358], [0.329, 1.271, 9.937], [2.459, 2.173, 5.494], [8.832, 9.543, 7.174], [9.243, 6.678, 20.881], [4.751, 8.349, 11.358], [0.236, 6.535, 11.129], [5.03, 0.39, 11.006], [9.32, 8.074, 6.778], [2.61, 7.685, 8.863], [4.846, 8.746, 6.534], [6.202, 2.205, 7.794], [6.778, 5.261, 6.995], [4.618, 9.185, 14.809], [9.443, 6.507, 7.149], [3.897, 4.771, 13.897], [7.623, 6.958, 12.774], [1.699, 2.822, 7.985], [9.465, 6.393, 8.781], [7.808, 2.2, 5.743], [9.531, 8.55, 16.789], [6.054, 6.216, 10.695], [3.26, 8.761, 6.311], [0.114, 4.117, 10.151], [5.09, 1.649, 5.478], [9.194, 1.832, 6.52], [9.173, 7.362, 17.806], [5.49, 9.676, 11.949], [9.324, 9.931, 8.673], [7.1, 9.475, 11.915], [3.969, 6.852, 9.177], [2.619, 8.9, 7.789], [6.53, 4.688, 8.495], [1.119, 8.627, 12.683], [4.577, 1.922, 11.102], [3.077, 2.262, 8.621], [6.088, 8.315, 7.44], [6.265, 6.781, 6.95], [9.845, 5.574, 10.177], [7.89, 0.727, 15.505], [3.602, 1.123, 5.963], [4.24, 2.543, 12.515], [8.343, 5.433, 6.65], [1.749, 6.509, 8.151], [9.659, 8.89, 11.024], [8.408, 8.581, 15.606], [5.746, 3.326, 8.872], [9.355, 0.896, 9.332], [5.189, 7.414, 10.122], [5.972, 8.356, 9.073], [3.092, 10.142, 5.461], [4.138, 3.494, 8.721], [3.616, 0.896, 20.322], [0.092, 8.193, 23.371], [0.141, 9.945, 25.326], [9.245, 2.756, 20.962], [1.507, 9.943, 23.851], [6.868, 4.714, 19.847], [1.219, 8.177, 19.765], [6.756, 2.936, 23.87], [8.119, 6.31, 19.175], [5.344, 1.191, 23.381], [0.297, 1.084, 17.65], [1.352, 9.978, 21.706], [9.347, 4.687, 24.962], [9.494, 4.711, 19.444], [8.2, 9.94, 25.391], [0.008, 4.675, 21.111], [6.689, 7.655, 19.55], [7.867, 4.686, 23.583], [9.292, 9.876, 21.133], [6.756, 6.437, 23.869], [2.942, 9.941, 25.386], [8.201, 6.44, 25.391], [1.506, 2.942, 23.848], [2.498, 0.821, 15.152], [10.374, 8.224, 21.31], [7.703, 3.332, 15.278], [4.085, 6.357, 21.292], [6.759, 9.938, 23.865], [6.166, 9.971, 21.635], [9.817, 9.889, 17.647], [5.386, 2.936, 25.342], [5.34, 4.686, 23.383], [1.506, 6.443, 23.851], [2.622, 8.193, 23.567], [3.482, 7.723, 17.465], [7.87, 8.188, 23.578], [9.346, 8.189, 24.961], [5.5, 4.744, 21.273], [3.946, 5.436, 18.946], [5.341, 8.182, 23.383], [8.2, 2.936, 25.395], [9.348, 1.19, 24.96], [5.386, 6.435, 25.342], [7.365, 7.167, 14.727], [0.09, 4.692, 23.37], [5.546, 1.367, 21.082], [8.734, 5.833, 15.366], [4.176, 3.267, 20.768], [0.143, 2.942, 25.327], [10.238, 1.074, 21.362], [6.488, 2.998, 21.854], [4.089, 4.69, 24.964], [5.385, 9.939, 25.332], [8.091, 3.132, 19.247], [1.625, 4.555, 19.873], [2.624, 1.191, 23.565], [3.837, 8.569, 20.093], [4.089, 8.189, 24.964], [9.331, 2.245, 17.893], [0.488, 8.502, 15.81], [5.583, 8.084, 21.106], [2.62, 4.695, 23.567], [0.142, 6.44, 25.328], [2.48, 2.728, 19.963], [0.095, 1.196, 23.369], [4.09, 1.189, 24.962], [1.502, 6.043, 14.778], [1.284, 2.816, 21.651], [7.873, 1.189, 23.575], [2.373, 9.896, 19.885], [2.943, 2.942, 25.378], [2.943, 6.443, 25.383], [1.581, 3.89, 12.52], [4.88, 10.185, 16.048], [1.175, 9.95, 14.29], [2.284, 3.956, 14.722], [6.843, 1.628, 19.663], [2.697, 6.516, 19.744], [9.56, 2.649, 12.811], [0.044, 0.624, 15.416], [2.94, 4.787, 16.346], [5.802, 2.745, 10.371], [6.312, 5.351, 15.349], [2.139, 2.366, 17.778], [2.992, 8.778, 14.758], [0.666, 3.233, 15.202], [2.31, 10.29, 17.826], [5.473, 7.853, 14.886], [2.357, 6.946, 16.259], [3.675, 1.165, 16.897], [4.808, 1.993, 18.046], [0.823, 2.565, 11.434], [6.568, 6.439, 21.848], [1.428, 6.366, 17.888], [1.349, 1.069, 12.636], [0.894, 1.081, 19.647], [5.652, 3.5, 13.978], [8.445, 5.255, 10.884], [1.241, 6.408, 21.658], [7.739, 4.675, 17.607], [8.74, 1.7, 14.31], [9.315, 10.362, 13.12], [4.45, 2.679, 15.289], [3.073, 1.892, 10.229]]}, "run_times": ["melt and quench of 2 cells with the learned potential PET-MAD, 64 runs (176 atoms): 2,322 to 5,152 s each on 4 vCPUs (AMD EPYC, Intel Xeon).", "r²SCAN relaxation, 127 runs (176 atoms): 468 to 9,899 s each on 16 vCPUs (AMD EPYC, Intel Xeon).", "HSE06 single point, 4 runs (176 atoms): 691 to 1,403 s each on 16 vCPUs (AMD EPYC, Intel Xeon)."]}